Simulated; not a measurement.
{"series": "Core levels of the products of the adsorption of CO on the metals, nitrides and oxides that meet in selective deposition", "what_changes": "the surface", "about": "These values are gathered from the members' own records, and the series may have further members that aren't given here. A pair of members is compared in the methods that have both. The methods disagree on it if two put it in opposite orders, each by more than any stated margin, and it's otherwise too close to tell if one is within that margin. Signs are counted likewise. A percentage is null where the mean size is within the margin. Agreement between methods doesn't show that they're right.", "quantities": [{"quantity": "C 1s binding energy from the clean face's vacuum level, in eV", "methods_and_checks": ["Plane-wave PAW DFT in VASP 6.6.1, as the difference of total energies with and without a core hole, corrected on a surface for the hole's periodic images. Each functional takes the same structure, which r²SCAN+rVV10 in our DFT code relaxed, mostly from a learned potential's proposal. Each element's binding energies are tied to one measured line, so the functionals' agreement on their size shows little, and it's their changes between members that test them. The runs have a frozen core, and on our test molecules r²SCAN's 2p shifts of Al, Si, P and S were on average 6 to 7% larger than all-electron PySCF's, by up to 0.6 eV, and some metals' were off by as large a share or more. A small shift whose initial- and final-state parts nearly cancel can be off by a larger one. A member with unlike atoms of an element gives the sort that its note names. Unless the quantity names an element, that atom can be of another element from one member to the next, as the one that binds comes first. Outside metals each face has its own zero, its vacuum level, so a change of binding energy between faces includes that of their potentials, and spectra wouldn't show it as it stands. Members can differ in their site and coverage, and their own records have the known errors."], "members": [{"member": "Si(100)-(2×1), with one H on each dimer atom", "note": "1s of C in CO, bonded to O, and to 2 Si of the surface; its own record has a doubt. Its energy was slow to settle, probably as electrons drifted into a level that the hole pulls down, so every functional's value may include some or all of that transfer.", "r²SCAN": 290.2, "HSE06": 290.41, "PBEsol": 290.26}, {"member": "β-Si₃N₄(0001) with 6.0 NH₂ and 6.0 NH per nm²", "note": "1s of C in CO, bonded to O, and to N and Si of the surface; its own record has a doubt; its sort is unchecked against measurements. Its energy was slow to settle, probably as electrons drifted into a level that the hole pulls down, so every functional's value may include some or all of that transfer.", "r²SCAN": 290.84, "HSE06": 291.09, "PBEsol": 290.79}], "agreement": {"margin": 0.1, "all methods": {"on_each_member's_sign": {"agree": 2, "disagree": 0}, "on_each_pair's_order": {"agree": 1, "disagree": 0}}, "HSE06 against r²SCAN": {"on_each_member's_sign": {"agree": 2, "disagree": 0}, "on_each_pair's_order": {"agree": 1, "disagree": 0}, "mean_difference": 0.23, "mean_absolute_difference_as_percent_of_the_mean_size": 0.1, "mean_absolute_difference_in_changes_between_members_as_percent_of_their_mean_size": 6.2}, "PBEsol against r²SCAN": {"on_each_member's_sign": {"agree": 2, "disagree": 0}, "on_each_pair's_order": {"agree": 1, "disagree": 0}, "mean_difference": 0.005, "mean_absolute_difference_as_percent_of_the_mean_size": 0.0, "mean_absolute_difference_in_changes_between_members_as_percent_of_their_mean_size": 17.2}}}, {"quantity": "shift from free CO's C bonded to O, in eV", "methods_and_checks": ["Plane-wave PAW DFT in VASP 6.6.1, as the difference of total energies with and without a core hole, corrected on a surface for the hole's periodic images. Each functional takes the same structure, which r²SCAN+rVV10 in our DFT code relaxed, mostly from a learned potential's proposal. Each element's binding energies are tied to one measured line, so the functionals' agreement on their size shows little, and it's their changes between members that test them. The runs have a frozen core, and on our test molecules r²SCAN's 2p shifts of Al, Si, P and S were on average 6 to 7% larger than all-electron PySCF's, by up to 0.6 eV, and some metals' were off by as large a share or more. A small shift whose initial- and final-state parts nearly cancel can be off by a larger one. A member with unlike atoms of an element gives the sort that its note names. Unless the quantity names an element, that atom can be of another element from one member to the next, as the one that binds comes first. Outside metals each face has its own zero, its vacuum level, so a change of binding energy between faces includes that of their potentials, and spectra wouldn't show it as it stands. Members can differ in their site and coverage, and their own records have the known errors."], "members": [{"member": "Si(100)-(2×1), with one H on each dimer atom", "note": "1s of C in CO, bonded to O, and to 2 Si of the surface; counted from free CO's C bonded to O; its own record has a doubt. Its energy was slow to settle, probably as electrons drifted into a level that the hole pulls down, so every functional's value may include some or all of that transfer.", "r²SCAN": -6.14, "HSE06": -6.1, "PBEsol": -6.12}, {"member": "β-Si₃N₄(0001) with 6.0 NH₂ and 6.0 NH per nm²", "note": "1s of C in CO, bonded to O, and to N and Si of the surface; counted from free CO's C bonded to O; its own record has a doubt; its sort is unchecked against measurements. Its energy was slow to settle, probably as electrons drifted into a level that the hole pulls down, so every functional's value may include some or all of that transfer.", "r²SCAN": -5.5, "HSE06": -5.43, "PBEsol": -5.6}], "agreement": {"margin": 0.1, "all methods": {"on_each_member's_sign": {"agree": 2, "disagree": 0}, "on_each_pair's_order": {"agree": 1, "disagree": 0}}, "HSE06 against r²SCAN": {"on_each_member's_sign": {"agree": 2, "disagree": 0}, "on_each_pair's_order": {"agree": 1, "disagree": 0}, "mean_difference": 0.055, "mean_absolute_difference_as_percent_of_the_mean_size": 0.9, "mean_absolute_difference_in_changes_between_members_as_percent_of_their_mean_size": 4.7}, "PBEsol against r²SCAN": {"on_each_member's_sign": {"agree": 2, "disagree": 0}, "on_each_pair's_order": {"agree": 1, "disagree": 0}, "mean_difference": -0.04, "mean_absolute_difference_as_percent_of_the_mean_size": 1.0, "mean_absolute_difference_in_changes_between_members_as_percent_of_their_mean_size": 18.7}}}, {"quantity": "O 1s binding energy from the clean face's vacuum level, in eV", "methods_and_checks": ["Plane-wave PAW DFT in VASP 6.6.1, as the difference of total energies with and without a core hole, corrected on a surface for the hole's periodic images. Each functional takes the same structure, which r²SCAN+rVV10 in our DFT code relaxed, mostly from a learned potential's proposal. Each element's binding energies are tied to one measured line, so the functionals' agreement on their size shows little, and it's their changes between members that test them. The runs have a frozen core, and on our test molecules r²SCAN's 2p shifts of Al, Si, P and S were on average 6 to 7% larger than all-electron PySCF's, by up to 0.6 eV, and some metals' were off by as large a share or more. A small shift whose initial- and final-state parts nearly cancel can be off by a larger one. A member with unlike atoms of an element gives the sort that its note names. Unless the quantity names an element, that atom can be of another element from one member to the next, as the one that binds comes first. Outside metals each face has its own zero, its vacuum level, so a change of binding energy between faces includes that of their potentials, and spectra wouldn't show it as it stands. Members can differ in their site and coverage, and their own records have the known errors."], "members": [{"member": "Si(100)-(2×1), with one H on each dimer atom", "note": "1s of O in CO, bonded to C; its own record has a doubt. Its energy was slow to settle, probably as electrons drifted into a level that the hole pulls down, so every functional's value may include some or all of that transfer.", "r²SCAN": 535.54, "HSE06": 535.56, "PBEsol": 535.59}, {"member": "β-Si₃N₄(0001) with 6.0 NH₂ and 6.0 NH per nm²", "note": "1s of O in CO, bonded to C; its own record has a doubt; its sort is unchecked against measurements. Its energy was slow to settle, probably as electrons drifted into a level that the hole pulls down, so every functional's value may include some or all of that transfer.", "r²SCAN": 534.83, "HSE06": 534.8, "PBEsol": 534.9}], "agreement": {"margin": 0.1, "all methods": {"on_each_member's_sign": {"agree": 2, "disagree": 0}, "on_each_pair's_order": {"agree": 1, "disagree": 0}}, "HSE06 against r²SCAN": {"on_each_member's_sign": {"agree": 2, "disagree": 0}, "on_each_pair's_order": {"agree": 1, "disagree": 0}, "mean_difference": -0.005, "mean_absolute_difference_as_percent_of_the_mean_size": 0.0, "mean_absolute_difference_in_changes_between_members_as_percent_of_their_mean_size": 7.0}, "PBEsol against r²SCAN": {"on_each_member's_sign": {"agree": 2, "disagree": 0}, "on_each_pair's_order": {"agree": 1, "disagree": 0}, "mean_difference": 0.06, "mean_absolute_difference_as_percent_of_the_mean_size": 0.0, "mean_absolute_difference_in_changes_between_members_as_percent_of_their_mean_size": 2.8}}}, {"quantity": "shift from free CO's O bonded to C, in eV", "methods_and_checks": ["Plane-wave PAW DFT in VASP 6.6.1, as the difference of total energies with and without a core hole, corrected on a surface for the hole's periodic images. Each functional takes the same structure, which r²SCAN+rVV10 in our DFT code relaxed, mostly from a learned potential's proposal. Each element's binding energies are tied to one measured line, so the functionals' agreement on their size shows little, and it's their changes between members that test them. The runs have a frozen core, and on our test molecules r²SCAN's 2p shifts of Al, Si, P and S were on average 6 to 7% larger than all-electron PySCF's, by up to 0.6 eV, and some metals' were off by as large a share or more. A small shift whose initial- and final-state parts nearly cancel can be off by a larger one. A member with unlike atoms of an element gives the sort that its note names. Unless the quantity names an element, that atom can be of another element from one member to the next, as the one that binds comes first. Outside metals each face has its own zero, its vacuum level, so a change of binding energy between faces includes that of their potentials, and spectra wouldn't show it as it stands. Members can differ in their site and coverage, and their own records have the known errors."], "members": [{"member": "Si(100)-(2×1), with one H on each dimer atom", "note": "1s of O in CO, bonded to C; counted from free CO's O bonded to C; its own record has a doubt. Its energy was slow to settle, probably as electrons drifted into a level that the hole pulls down, so every functional's value may include some or all of that transfer.", "r²SCAN": -7.11, "HSE06": -7.05, "PBEsol": -7.15}, {"member": "β-Si₃N₄(0001) with 6.0 NH₂ and 6.0 NH per nm²", "note": "1s of O in CO, bonded to C; counted from free CO's O bonded to C; its own record has a doubt; its sort is unchecked against measurements. Its energy was slow to settle, probably as electrons drifted into a level that the hole pulls down, so every functional's value may include some or all of that transfer.", "r²SCAN": -7.82, "HSE06": -7.8, "PBEsol": -7.85}], "agreement": {"margin": 0.1, "all methods": {"on_each_member's_sign": {"agree": 2, "disagree": 0}, "on_each_pair's_order": {"agree": 1, "disagree": 0}}, "HSE06 against r²SCAN": {"on_each_member's_sign": {"agree": 2, "disagree": 0}, "on_each_pair's_order": {"agree": 1, "disagree": 0}, "mean_difference": 0.04, "mean_absolute_difference_as_percent_of_the_mean_size": 0.5, "mean_absolute_difference_in_changes_between_members_as_percent_of_their_mean_size": 5.6}, "PBEsol against r²SCAN": {"on_each_member's_sign": {"agree": 2, "disagree": 0}, "on_each_pair's_order": {"agree": 1, "disagree": 0}, "mean_difference": -0.035, "mean_absolute_difference_as_percent_of_the_mean_size": 0.5, "mean_absolute_difference_in_changes_between_members_as_percent_of_their_mean_size": 1.4}}}, {"quantity": "shift from the substrate's own line, of a surface atom that the species has changed, in eV", "methods_and_checks": ["Plane-wave PAW DFT in VASP 6.6.1, as the difference of total energies with and without a core hole, corrected on a surface for the hole's periodic images. Each functional takes the same structure, which r²SCAN+rVV10 in our DFT code relaxed, mostly from a learned potential's proposal. Each element's binding energies are tied to one measured line, so the functionals' agreement on their size shows little, and it's their changes between members that test them. The runs have a frozen core, and on our test molecules r²SCAN's 2p shifts of Al, Si, P and S were on average 6 to 7% larger than all-electron PySCF's, by up to 0.6 eV, and some metals' were off by as large a share or more. A small shift whose initial- and final-state parts nearly cancel can be off by a larger one. A member with unlike atoms of an element gives the sort that its note names. Unless the quantity names an element, that atom can be of another element from one member to the next, as the one that binds comes first. Outside metals each face has its own zero, its vacuum level, so a change of binding energy between faces includes that of their potentials, and spectra wouldn't show it as it stands. Members can differ in their site and coverage, and their own records have the known errors."], "members": [{"member": "Si(100)-(2×1), with one H on each dimer atom", "note": "2p3/2 of surface Si bonded to H and 2 Si, and to C of the species", "r²SCAN": 0.31, "HSE06": 0.31, "PBEsol": 0.24}, {"member": "β-Si₃N₄(0001) with 6.0 NH₂ and 6.0 NH per nm²", "note": "2p3/2 of surface Si bonded to 3 N, and to C of the species; its sort is unchecked against measurements", "r²SCAN": -0.09, "HSE06": -0.04, "PBEsol": -0.08}], "agreement": {"margin": 0.1, "all methods": {"on_each_member's_sign": {"agree": 1, "disagree": 0, "too_close_to_tell": 1}, "on_each_pair's_order": {"agree": 1, "disagree": 0}}, "HSE06 against r²SCAN": {"on_each_member's_sign": {"agree": 1, "disagree": 0, "too_close_to_tell": 1}, "on_each_pair's_order": {"agree": 1, "disagree": 0}, "mean_difference": 0.025, "mean_absolute_difference_as_percent_of_the_mean_size": 12.5, "mean_absolute_difference_in_changes_between_members_as_percent_of_their_mean_size": 12.5}, "PBEsol against r²SCAN": {"on_each_member's_sign": {"agree": 1, "disagree": 0, "too_close_to_tell": 1}, "on_each_pair's_order": {"agree": 1, "disagree": 0}, "mean_difference": -0.03, "mean_absolute_difference_as_percent_of_the_mean_size": 20.0, "mean_absolute_difference_in_changes_between_members_as_percent_of_their_mean_size": 20.0}}}]}